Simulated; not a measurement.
{"formula": "KPd2Sb2", "space_group": "C2/m", "property": "relaxed structure and formation energy", "method": {"name": "r²SCAN+rVV10", "program": "dft"}, "notes": ["A learned potential took the relaxation's first steps, and DFT finished it. No distortion of lower symmetry was looked for, except any that an order of spins or orbitals brings, so the crystal may be unstable against one.", "The values with spin–orbit coupling rest on a further run, with no atom moved. All the others leave it out.", "The hull is built from a list of measured and predicted phases of these elements, in the same method. Most of those were relaxed by a learned potential and then loosely by DFT, which in a few left the potential's cell as it was.", "In our tests the cohesive energies of 22 transition metals missed by 0.4 eV per atom on average, and a compound carries its elements' errors in proportion.", "The states at the Fermi level are averaged over about 0.1 eV.", "The formation energy is relative to bcc K, fcc Pd (ferromagnetic in r²SCAN+rVV10, unlike the real metal; the moments lower that metal by about 10 meV per Pd atom) and rhombohedral Sb."], "caution": "Some of these results are doubtful; see the notes after them.", "values": {"formation_energy_eV_per_atom": -0.507, "energy_above_hull_meV_per_atom": 1, "cohesive_energy_eV_per_atom": 3.59, "band_gap_eV": 0.0, "states_at_fermi_level_per_eV_per_atom": 0.35, "unenhanced_sommerfeld_coefficient_mJ_per_K2_per_mol_of_atoms": 0.82, "density_g_per_cm3": 6.75, "volume_Å3_per_atom": 24.37, "magnetic_order": "none", "formation_energy_with_spin_orbit_eV_per_atom": -0.503, "band_gap_with_spin_orbit_eV": 0.0, "states_at_fermi_level_with_spin_orbit_per_eV_per_atom": 0.35, "dimensions_of_bonding": 3, "is_polar": false, "nearest_neighbours_Å": {"Pd–Sb": 2.63, "K–Pd": 3.41}, "neighbours": {"K": "8 Pd (4 at 3.41 and 4 at 3.89 Å) and 10 Sb at 3.43 to 3.96 Å", "Pd": "4 Sb (2 at 2.63 and 2 at 2.68 Å), 3 Pd (1 at 2.89 and 2 at 3.18 Å) and 4 K (2 at 3.41 and 2 at 3.89 Å)", "Sb": "4 Pd (2 at 2.63 and 2 at 2.68 Å), 2 Sb at 3.26 and 3.39 Å and 5 K at 3.43 to 3.96 Å"}, "lowest_mixture_of_other_formulas": [{"formula": "K2PdSb2", "space_group": "Cmcm", "share_of_atoms": 0.5, "formation_energy_eV_per_atom": -0.569, "structure_is_by_analogy": true}, {"formula": "Pd2Sb", "space_group": "Cmc2_1", "share_of_atoms": 0.3, "formation_energy_eV_per_atom": -0.458, "structure_is_from": "the Materials Project"}, {"formula": "PdSb", "space_group": "P6_3/mmc", "share_of_atoms": 0.2, "formation_energy_eV_per_atom": -0.434, "structure_is_from": "the Materials Project"}], "energy_above_that_mixture_meV_per_atom": 1}, "structure": {"cell": {"a": 6.236, "b": 7.039, "c": 6.174, "beta": 115.92}, "sites": [["K", "2a", 0, 0, 0], ["Pd", "4h", 0, 0.205, 0.5], ["Sb", "4i", 0.3899, 0, 0.7072]], "relaxed_in": "r²SCAN+rVV10", "before_relaxation": {"source": "a calculated one from the Alexandria database", "space_group": "C2/m", "cell": {"a": 6.236, "b": 7.235, "c": 6.398, "beta": 114.28}, "sites": [["K", "2a", 0, 0, 0], ["Pd", "4h", 0, 0.2033, 0.5], ["Sb", "4i", 0.3861, 0, 0.691]]}}, "notes_on_the_results": {"notes": ["Another structure of this formula, one from Alexandria in space group C2/m too, lies 2 meV per atom above the crystal, which counts as a tie, and its volume is about 4% larger.", "No lower state came from starting with parallel spins."], "on_the_method": {"known_error": "On compounds with a large volume per atom in our tests, it missed measured formation enthalpies by 0.06 eV per atom and volumes by 1.7% on average. Its competing phases and elements may have used any of our builds. Put on one zero, their energies agreed within 0.13 meV per atom in nine of ten, but about one magnetic run in fifty ended in another state."}}, "run_times": {"relaxation_and_ground_state": ["The learned potential PET-MAD, first guess at the structure, which DFT may not use (5 atoms): 16 s on 4 vCPUs (AMD EPYC).", "r²SCAN+rVV10 single point, 4 runs (5 atoms): from 6 s (100 k-points, spin-polarised) to 11 s (288 k-points, spin-polarised, light settings) on 4 vCPUs (AMD EPYC), summing to 33 s.", "r²SCAN+rVV10 single point (5 atoms, 768 k-points): 28 s on 16 vCPUs (Intel Xeon).", "r²SCAN+rVV10 relaxation, 3 runs (5 atoms): from 6 s (360 k-points, 6 steps) to 8 s (768 k-points, 4 steps) on 16 vCPUs (AMD EPYC), summing to 21 s.", "r²SCAN+rVV10 single point with band energies (5 atoms, 384 k-points, bands at 534 k-points): 10 s on 16 vCPUs (Intel Xeon).", "r²SCAN+rVV10 single point with density of states (5 atoms, 180 k-points, 1,440-point k-mesh for the density of states): 4 s on 16 vCPUs (AMD EPYC).", "r²SCAN+rVV10+SOC single point with density of states (5 atoms, 180 k-points, 1,440-point k-mesh for the density of states): 15 s on 16 vCPUs (AMD EPYC).", "Together these used 24 vCPU-minutes."]}}